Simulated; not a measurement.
{"formula": "LaGaSe2", "space_group": "Pm", "property": "lattice thermal conductivity", "of": {"temperature_K": 600}, "method": {"name": "the phonons' Boltzmann equation with three-phonon, four-phonon and isotope scattering, and wave-like tunnelling between branches, on forces from r²SCAN+rVV10", "program": "The DFT code, phono3py 4.13 and FourPhonon 1.3, with our own scripts for the force constants", "known_error": "In our test of r²SCAN near 300 K on 44 crystals that are bonded in three dimensions, it lay typically 13% above single crystals' measured values and 50% above polycrystals', and one in ten was off by a factor of 2."}, "notes": ["The crystal is taken as perfectly ordered, and any mixing of its elements on one kind of site, as in a solid solution, would usually lower the conductivity, and greatly if their masses differ widely.", "The conductivity is a mean over directions, for the perfect lattice as it is at 0 K, whether or not that survives to this temperature.", "The force constants were fitted to the forces in 250 randomly displaced supercells, with Born charges found by perturbation theory with r²SCAN.", "The strongest bonds set the cubic forces' share, which says little of a loosely held atom.", "The carriers' medians are weighted by the heat that each mode carries, and that of the free path needn't be the product of the other two. These medians follow whichever modes still carry the heat, so more scattering can raise them.", "Branches are counted from the lowest at each wavevector.", "The phonons' mesh has 3,757 wavevectors, and a listed mode's share of the heat is that of all its equivalent wavevectors together. The modes nearest Γ also stand for the longer waves that the mesh misses, so their shares, and those of the lowest frequencies, depend on the mesh.", "Tunnelling between branches is in the conductivity, and is left out of the shares of the heat and of the medians.", "An element's sites are numbered in the order in which the structure lists them.", "Wavevectors q are in the reciprocal axes of the conventional cell."], "caution": "The crystal's structure or ground state is in some doubt; see the notes after the results.", "structure": {"cell": {"a": 4.212, "b": 4.24, "c": 5.866, "beta": 110.11}, "sites": [["La", "1a", 0, 0, 0], ["Ga", "1b", 0.3267, 0.5, 0.4151], ["Se", "1a", 0.7149, 0, 0.4231], ["Se", "1b", 0.4369, 0.5, 0.8574]], "relaxed_in": "r²SCAN+rVV10", "starting_structure": "a calculated one from the Alexandria database"}, "values": {"conductivity_W_per_m_K": 1.8, "conductivity_by_axis_W_per_m_K": {"a": 1.7, "b": 1.7, "c": 1.9}, "principal_conductivities_W_per_m_K": [1.6, 1.7, 2.0], "isotopically_pure_conductivity_W_per_m_K": 1.8, "conductivity_in_100_nm_grains_W_per_m_K": 1.4, "conductivity_by_axis_within_one_100_nm_grain_W_per_m_K": {"a": 1.4, "b": 1.4, "c": 1.5}, "frequency_below_which_heat_is_carried_in_100_nm_grains_cm-1": {"50%": 57, "90%": 117}, "percent_of_heat_by_the_lowest_three_branches_in_100_nm_grains": 75, "lattice_thermal_diffusivity_mm2_per_s": 1.0, "isochoric_heat_capacity_MJ_per_m3_K": 1.67, "heat_carriers": {"median_free_path_nm": 14, "median_speed_km_per_s": 2.3, "median_lifetime_ps": 5.5, "percent_of_heat_capacity_that_carries_half_the_heat": 1.5}, "frequency_below_which_heat_is_carried_cm-1": {"50%": 50, "90%": 112}, "percent_of_heat_by_frequency_cm-1": {"0 to 20": 14, "20 to 40": 23, "40 to 60": 24, "60 to 80": 14, "80 to 100": 9, "100 to 120": 8, "120 to 140": 4, "over 140": 4}, "percent_of_heat_by_branch": {"1": 27, "2": 25, "3": 28, "4": 6, "5": 7, "6": 3, "7 to 12": 5}, "modes_that_carry_the_most_heat": [{"branch": 3, "at": "q = (0, 0, 1/13)", "equivalent_wavevectors": 2, "frequency_cm-1": 22, "speed_km_per_s": 4.8, "lifetime_ps": 28, "percent_of_heat": 1.5}, {"branch": 3, "at": "q = (0, 1/17, 1/13)", "equivalent_wavevectors": 4, "frequency_cm-1": 29, "speed_km_per_s": 4.4, "lifetime_ps": 18, "percent_of_heat": 1.5}, {"branch": 3, "at": "q = (1/17, 0, −1/13)", "equivalent_wavevectors": 2, "frequency_cm-1": 24, "speed_km_per_s": 4.4, "lifetime_ps": 29, "percent_of_heat": 1.4}, {"branch": 1, "at": "q = (0, 1/17, 0)", "equivalent_wavevectors": 2, "frequency_cm-1": 12, "speed_km_per_s": 2.6, "lifetime_ps": 80, "percent_of_heat": 1.4}, {"branch": 3, "at": "q = (1/17, 0, 0)", "equivalent_wavevectors": 2, "frequency_cm-1": 20, "speed_km_per_s": 3.9, "lifetime_ps": 34, "percent_of_heat": 1.3}, {"branch": 2, "at": "q = (0, 0, 1/13)", "equivalent_wavevectors": 2, "frequency_cm-1": 12, "speed_km_per_s": 2.6, "lifetime_ps": 80, "percent_of_heat": 1.3}, {"branch": 3, "at": "q = (0, 1/17, 0)", "equivalent_wavevectors": 2, "frequency_cm-1": 19, "speed_km_per_s": 4.0, "lifetime_ps": 31, "percent_of_heat": 1.3}, {"branch": 3, "at": "q = (1/17, 1/17, −1/13)", "equivalent_wavevectors": 4, "frequency_cm-1": 33, "speed_km_per_s": 4.4, "lifetime_ps": 13, "percent_of_heat": 1.1}], "heat_capacity_weighted_anharmonic_linewidth_percent_of_frequency": 3.7, "cubic_forces_at_classical_thermal_displacements_percent_of_harmonic": 24, "four_phonon_percent_of_heat_carrying_phonons_scattering": 10, "tunnelling_percent_of_conductivity": 7}, "ground_state": {"method": "r²SCAN+rVV10", "program": "dft", "energy_above_hull_meV_per_atom": 28, "magnetic_order": "none"}, "notes_on_the_results": {"notes": ["The direction of the lowest principal value lies 13° from the normal to b and c.", "The conductivity would be 13% higher without four-phonon scattering, and 1% lower in the relaxation-time approximation.", "Our own correction for the longest sound waves, which phono3py's mesh samples poorly, gives 8% of the conductivity.", "The grains' walls are taken to scatter every phonon. The conductivity in grains includes 0.12 W/(m K) of tunnelling, which was calculated again with the walls' scattering added to the modes' widths. The values by axis within one grain include tunnelling.", "Tunnelling isn't calculated again for the mean values without four-phonon scattering and with one isotope of each element, but is held at 0.12 W/(m K).", "By the fitted force constants, the lowest optical mode at Γ is 80 cm⁻¹, moving the atoms mostly along a, with 58% of its kinetic energy on Ga, 22% on La and 19% on Se (12% on Se2); and the lowest mode of the waves that double the cell, at q = (0, 0, 1/2), is 57 cm⁻¹, moving the atoms mostly along b, with 51% of its kinetic energy on La, 27% on Se (16% on Se2 and 11% on Se1) and 22% on Ga. A mode can be low because its atoms are heavy, so these shares needn't show which atom is held most loosely.", "A separate calculation of its harmonic spectrum, by frozen waves, found no imaginary mode at its own wavevectors.", "The remaining notes are on the crystal's structure and ground state.", "At its size, the gap in r²SCAN+rVV10 is typically 20 to 40% too narrow, by our tests, and can be under half the real one."]}, "run_times": {"this_property": ["Drawing of randomly displaced supercells: 1 s on 4 vCPUs (AMD EPYC).", "r²SCAN+rVV10 single point, 254 runs: from 5 s (16 atoms, 12 k-points) to 97 s (32 atoms, 3×3×3 k-mesh) on 4 vCPUs, summing to 90 min.", "r²SCAN DFPT permittivity and Born charges with their ground state (4 atoms, 216 k-points, further k-points of its own for the field's response): 49 s on 4 vCPUs (AMD EPYC 9R45).", "phono3py and FourPhonon, phonon Boltzmann transport with three-phonon scattering and randomly sampled four-phonon processes, after a fit of force constants to given forces (4 atoms, 3,757 three-phonon q-points): 6.0 min on 16 vCPUs (AMD EPYC).", "Together these used 7.7 vCPU-hours."]}}